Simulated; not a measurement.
{"formula": "P", "space_group": "P-1", "property": "self-trapping of a carrier as a small polaron", "of": {"carrier": "electron"}, "method": {"name": "r²SCAN+rVV10 supercell at one k-point, searched from several distortions in PBEsol, with the carrier's self-interaction avoided by taking its energy from an orbital of the distorted, neutral cell and its forces from a run with a twentieth of it, and corrected for the cell's size", "program": "VASP 6.6.1, with our DFT code for the permittivities, and pydefect 0.10.1 for the correction", "known_error": "In 34 cases in oxides and halides, of which only three were free holes, it agreed with measurement on whether a carrier traps itself."}, "notes": ["Only a few of the crystal's bonds and sites were distorted, so a trap elsewhere isn't ruled out.", "The remaining notes are on the crystal's structure and ground state.", "The gap in r²SCAN+rVV10 is typically 20 to 30% too narrow, by our tests."], "structure": {"cell": {"a": 7.134, "b": 11.684, "c": 12.376, "alpha": 105.01, "beta": 107.13, "gamma": 96.34}, "sites": [["P", "2i", 0.0042, 0.4296, 0.3366], ["P", "2i", 0.0362, 0.9495, 0.4209], ["P", "2i", 0.0379, 0.1029, 0.3457], ["P", "2i", 0.0369, 0.4732, 0.7955], ["P", "2i", 0.0467, 0.9887, 0.8463], ["P", "2i", 0.0822, 0.4172, 0.0656], ["P", "2i", 0.1193, 0.8342, 0.9082], ["P", "2i", 0.181, 0.2699, 0.1344], ["P", "2i", 0.2305, 0.6585, 0.3328], ["P", "2i", 0.2344, 0.8273, 0.6478], ["P", "2i", 0.2422, 0.7243, 0.7733], ["P", "2i", 0.2506, 0.1858, 0.6565], ["P", "2i", 0.2574, 0.7756, 0.2233], ["P", "2i", 0.2898, 0.3689, 0.3291], ["P", "2i", 0.2981, 0.2406, 0.8481], ["P", "2i", 0.3635, 0.0808, 0.9054], ["P", "2i", 0.3842, 0.6705, 0.089], ["P", "2i", 0.4038, 0.499, 0.129], ["P", "2i", 0.4627, 0.5449, 0.3249], ["P", "2i", 0.4889, 0.9737, 0.7723], ["P", "2i", 0.489, 0.0825, 0.65]], "relaxed_in": "r²SCAN+rVV10", "starting_structure": "a calculated one from the Materials Project"}, "values": {"trapping_energy_eV": 0.0}, "ground_state": {"method": "r²SCAN+rVV10", "program": "our DFT code", "energy_above_hull_meV_per_atom": 0, "magnetic_order": "none"}, "notes_on_the_results": {"notes": ["The supercell has 84 atoms, and its images lie 12.4 Å apart. In that cell, at one mean-value k-point, away from Γ, VASP relaxed one starting distortion with PBEsol, and then with r²SCAN+rVV10 the lowest that stayed localised. In r²SCAN+rVV10, at that k-point, the undistorted cell's lowest empty orbital is 100% on P, counting only what lies within spheres about the atoms, which would miss much of it if it is s-like.", "No self-trapped electron was found. Held on and around one P (one with 3 P neighbours), it costs 0.17 eV more than a free electron at the conduction-band bottom, and is on the verge of spreading out. So the trapping energy is given as 0. A large polaron, wider than the cell, isn't ruled out."]}, "run_times": {"this_property": ["Our DFT code, r²SCAN single point, 2 runs (42 atoms): 10 s (12 k-points) and 19 s (48 k-points) on 16 vCPUs (AMD EPYC).", "Our DFT code, r²SCAN single point with band energies, 4 runs (42 atoms, 12 k-points): from 16 s (bands at 15 k-points) to 51 s (bands at 74 k-points) on 16 vCPUs (AMD EPYC), summing to 2.4 min.", "Our DFT code, r²SCAN DFPT Γ-point phonons, permittivity and Born charges with their ground state (42 atoms, 24 k-points, further k-points of its own for the field's response): 6.0 min on 16 vCPUs (AMD EPYC).", "pydefect, finite-size charge corrections, 2 runs: 6 to 7 s each on 4 vCPUs (AMD EPYC)."]}}